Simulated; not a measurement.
{"formula": "Ca3NiP2", "space_group": "Pnma", "property": "orbital make-up of the electronic states", "method": {"name": "r²SCAN, with Löwdin's projections of the states", "program": "our DFT code", "known_error": "In our tests on 61 crystals, our DFT code and VASP agreed within 0.05 eV on a centre and 1 point on a share nine times in ten, but another choice of orbitals often changes a share by 10 to 60% of itself, and typically moves a centre by 0.1 eV, or by 0.3 for an early metal's d and 0.7 for a metal's p."}, "notes": ["Our DFT code projects the states on free atoms' orbitals, made orthogonal by Löwdin's method, and our own script averages over energy, so counts and shares are approximate.", "A shell's centre is the mean energy of the middle 80% of its filled states, over all its element's atoms, and its marks are the means around their 10% and 90% points. Its count includes its share of the bonds, so a formally empty shell has one too.", "Energies are from the Fermi level, and states are counted down to −12 eV, or −17 for P 3p. A shell may have gaps between its marks, so its centre is a mean and needn't be a level. Weight in a distant band can pull a mark far out, and the centre too.", "Densities of states are of both spins, and are converged to about 5%, except beside narrow peaks and in dips. Those at the Fermi level are averaged over about 0.1 eV, so beside a steep edge they take in its tail.", "The rest of the states lies in shells that aren't named, such as most elements' outer s, or in no orbital, as between the atoms. Most metals' empty p shells aren't projected on, so their neighbours' counts and shares take in part of that weight.", "The empty d shell of Ca is projected on for the shares, and not for the counts.", "The d shell of Ca is wide enough to take in part of the neighbours' states, so its weight at the Fermi level can be too high."], "caution": "The crystal's structure or ground state is in some doubt; see the notes after the results.", "values": {"filled_shells": {"Ni 3d": {"electrons_per_atom": 9.1, "centre_eV": -1.7, "lower_mark_eV": -3.3, "upper_mark_eV": -0.7}, "P 3p": {"electrons_per_atom": 4.8, "centre_eV": -3.06, "lower_mark_eV": -4.5, "upper_mark_eV": -1.1}}, "states_at_the_fermi_level_per_eV_per_atom": 0.12, "mean_states_per_eV_per_atom_in_ranges_from_the_fermi_level": {"−1.5 to 0 eV": 0.69, "−0.3 to 0 eV": 0.21, "0 to 0.3 eV": 0.44, "0 to 1.5 eV": 0.46}, "shares_at_the_fermi_level_percent": {"Ca 3d": 39, "Ni 3d": 23, "P 3p": 16, "the rest": 21}, "states_at_the_fermi_level_per_eV_per_atom_of_its_element": {"Ca 3d": 0.097, "Ni 3d": 0.17, "P 3p": 0.06}}, "structure": {"cell": {"a": 11.076, "b": 4.086, "c": 11.353}, "sites": [["Ca", "4c", 0.0597, 0.25, 0.1226], ["Ca", "4c", 0.2078, 0.25, 0.8064], ["Ca", "4c", 0.3798, 0.25, 0.0537], ["Ni", "4c", 0.1275, 0.25, 0.3621], ["P", "4c", 0.302, 0.25, 0.4843], ["P", "4c", 0.4685, 0.25, 0.8153]], "relaxed_in": "r²SCAN", "starting_structure": "a calculated one from the Alexandria database"}, "ground_state": {"method": "r²SCAN", "program": "our DFT code", "energy_above_hull_meV_per_atom": 34, "magnetic_order": "none"}, "notes_on_the_results": {"notes": ["Within 1.5 eV of the Fermi level the density of states, per eV and atom and averaged over about 0.1 eV, is highest (1.26) at −1.30 eV. It stays above half of that from −2.08 to −0.78 eV, which reaches beyond those 1.5 eV. Within 1.5 eV of the Fermi level it is lowest (0.12) at −0.05 eV.", "The remaining notes are on the crystal's structure and ground state.", "The ground state's bands, in r²SCAN, touch or overlap only slightly, and that functional can close a real gap."]}, "run_times": {"this_property": ["Our DFT code, r²SCAN single point with density of states, 2 runs (24 atoms, 108 k-points, 576-point k-mesh for the density of states): 74 s to 2.1 min each on 16 vCPUs (AMD EPYC).", "Of these, the runs added for the analysis of the shells (methods run: r²SCAN) used 20 vCPU-minutes.", "Of these, the runs added for the analysis of the Fermi level (methods run: r²SCAN) used 33 vCPU-minutes.", "A calculation may also rest on runs that weren't added for it."]}}